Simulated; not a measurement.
{"formula": "K2GeS6O21", "space_group": "P-3", "property": "band gap", "method": {"name": "HSE06, without phonons or spin–orbit coupling, but for the values that name the coupling", "program": "dft"}, "notes": ["HSE06's band edges were sought on its k-mesh, at points where the ground state's bands lie at or near their edges, and where its own levels pointed to a narrower gap. So a place that symmetry doesn't fix is usually taken from those bands, and is only rough.", "Coordinates of k are in the reciprocal axes of the conventional cell."], "values": {"band_gap_eV": 6.22, "gap_type": "indirect", "valence_top_at": "near k = (0.67, −0.33, 0.33)", "conduction_bottom_at": "Γ", "least_direct_gap_eV": 6.3, "least_direct_gap_at": "Γ", "band_gap_with_spin_orbit_eV": 6.22}, "structure": {"cell": {"a": 9.631, "c": 10.857}, "sites": [["K", "2d", "1/3", "2/3", 0.0552], ["K", "2d", "1/3", "2/3", 0.6276], ["Ge", "2c", 0, 0, 0.2555], ["S", "6g", 0.0726, 0.3371, 0.8403], ["S", "6g", 0.1645, 0.815, 0.3463], ["O", "6g", 0.0056, 0.336, 0.7008], ["O", "6g", 0.0266, 0.6437, 0.0725], ["O", "6g", 0.0531, 0.1723, 0.8518], ["O", "6g", 0.0532, 0.1757, 0.3595], ["O", "6g", 0.1499, 0.4315, 0.253], ["O", "6g", 0.1845, 0.7656, 0.4652], ["O", "6g", 0.2228, 0.7634, 0.83]], "relaxed_in": "r²SCAN", "starting_structure": "a calculated one from the Materials Project"}, "ground_state": {"method": "r²SCAN", "program": "dft", "energy_above_hull_meV_per_atom": 0, "band_gap_eV": 4.96, "magnetic_order": "none"}, "notes_on_the_results": {"notes": ["Spin–orbit coupling doesn't change the gap in r²SCAN on this structure, and so is taken not to change HSE06's."], "on_the_method": {"known_error": "In our tests on 19 crystals other than halides to which it gave over 6 eV, HSE06 missed the measured gap, mostly an edge of absorption, by 0.65 eV on average, and was usually too narrow."}}, "run_times": {"this_property": ["HSE06 single point with band energies (60 atoms, 9 k-points, bands at 4 k-points): 48 s on 32 vCPUs (AMD EPYC).", "r²SCAN+SOC single point with band energies (60 atoms, 12 k-points, with a search for the band edges over many further k-points): 71 s on 16 vCPUs (Intel Xeon).", "Together these used 45 vCPU-minutes.", "Of these, the runs added for a study of the band edges with spin–orbit coupling (methods run: r²SCAN+SOC) used 19 vCPU-minutes.", "A calculation may also rest on runs that weren't added for it."]}}